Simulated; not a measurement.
{"formula": "BaCa5Te6", "space_group": "C2/m", "property": "electric field gradients and quadrupole couplings", "method": {"name": "r²SCAN+rVV10", "program": "dft", "known_error": "In our tests on 74 crystals, 83 quadrupole couplings of various elements lay typically 10% from the measured ones, and within 25% four times in five, though small ones can be far off."}, "notes": ["The gradients are for atoms at rest. Vzz is the tensor's principal value of largest size. A coupling is the size of eQVzz/h, for the isotope's tabulated quadrupole moment Q (Stone, IAEA, INDC(NDS)-0833, 2021). A site's number counts its element's sites in the structure's order.", "Spin–orbit coupling is left out, which can move the gradients at and beside Te. In our tests it moved some heavy elements' by next to nothing, and Bi's in Bi₂Se₃ by over half.", "The remaining notes are on the crystal's structure and ground state.", "The gap in r²SCAN+rVV10 is typically 20 to 30% too narrow, by our tests.", "With spin–orbit coupling a gap in r²SCAN+rVV10 is usually too narrow, so it needn't be nearer the real one than the gap without."], "caution": "Some of these results are doubtful; see the notes after them.", "structure": {"cell": {"a": 7.926, "b": 13.724, "c": 7.918, "beta": 109.57}, "sites": [["Ba", "2a", 0, 0, 0], ["Ca", "2d", 0, 0.5, 0.5], ["Ca", "4g", 0, 0.3323, 0], ["Ca", "4h", 0, 0.1632, 0.5], ["Te", "4i", 0.2622, 0, 0.7416], ["Te", "8j", 0.2391, 0.3257, 0.7414]], "relaxed_in": "r²SCAN+rVV10", "starting_structure": "a calculated one from the Alexandria database"}, "values": {"sites": {"Ba": {"Vzz_1e21_V_per_m2": 0.54, "asymmetry": 0.81, "Vzz_axis": "at 31° to its shortest bond (to Te)", "isotope": "137Ba", "quadrupole_coupling_size_MHz": 3.05, "highest_NQR_line_MHz": 1.69}, "Ca1": {"Vzz_1e21_V_per_m2": -1.48, "asymmetry": 0.27, "isotope": "43Ca", "quadrupole_coupling_size_MHz": 1.46, "highest_NQR_line_MHz": 0.31}, "Ca2": {"Vzz_1e21_V_per_m2": -0.177, "asymmetry": 0.45, "isotope": "43Ca", "quadrupole_coupling_size_MHz": 0.175, "highest_NQR_line_MHz": 0.037}, "Ca3": {"Vzz_1e21_V_per_m2": 0.81, "asymmetry": 0.08, "isotope": "43Ca", "quadrupole_coupling_size_MHz": 0.803, "highest_NQR_line_MHz": 0.172}, "Te1": {"Vzz_1e21_V_per_m2": -5.7, "asymmetry": 0.46}, "Te2": {"Vzz_1e21_V_per_m2": -5.62, "asymmetry": 0.23}}}, "ground_state": {"method": "r²SCAN+rVV10", "program": "dft", "energy_above_hull_meV_per_atom": 25, "magnetic_order": "none"}, "notes_on_the_results": {"notes": ["Where the asymmetry is near 1, Vzz's sign and axis say little."]}, "run_times": {"this_property": ["r²SCAN+rVV10 single point with electric field gradients (12 atoms, 96 k-points): 13 s on 16 vCPUs (AMD EPYC)."]}}